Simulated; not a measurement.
{"formula": "LaCr2Si2C", "space_group": "P4/mmm", "property": "plasma frequency and Fermi velocity", "method": {"name": "r²SCAN", "program": "The DFT code and BoltzTraP2 26.3.1", "known_error": "In our tests on 28 metals, its plasma frequencies missed the measured ones by 13% in the median and were mostly too high, most of all in the magnets Fe and FeSn, at 1.7 and 2.6 times the measured."}, "notes": ["BoltzTraP2 interpolated the bands from 4908 irreducible k-points. The sums over the Fermi surface are at 300 K, without spin–orbit coupling. The plasma frequency is Drude's, unscreened. All electrons are taken to have one mean free path λ, which isn't calculated. Correlations that make electrons heavier are left out.", "These are the figures of the magnetic order that is given, and can change much with that order.", "The remaining notes are on the crystal's structure and ground state.", "r²SCAN puts the magnetic metals Cr, Fe and Co too low in energy beside many of their compounds, so one that has been made can seem unstable, most of all where that element is among its competing phases.", "r²SCAN can give a metal moments that are too large, or that the real one lacks, and can choose the wrong order."], "values": {"plasma_frequency_eV": 2.13, "rms_fermi_velocity_1e5_m_per_s": 2.42, "resistivity_times_mean_free_path_1e-16_ohm_m2": 29.0, "lowest_plasma_frequency_eV": 2.06, "highest_plasma_frequency_eV": 2.17, "resistivity_times_mean_free_path_along_best_axis_1e-16_ohm_m2": 26.3, "resistivity_times_mean_free_path_along_worst_axis_1e-16_ohm_m2": 36.3}, "structure": {"cell": {"a": 4.017, "c": 5.572}, "sites": [["La", "1a", 0, 0, 0], ["Cr", "2e", 0, 0.5, 0.5], ["Si", "2h", 0.5, 0.5, 0.2287], ["C", "1b", 0, 0, 0.5]], "relaxed_in": "r²SCAN", "starting_structure": "a calculated one from the Materials Project"}, "ground_state": {"method": "r²SCAN", "program": "dft", "energy_above_hull_meV_per_atom": 26, "magnetic_order": "antiferromagnetic"}, "notes_on_the_results": {"notes": ["The plasma frequency is 2.17 eV in the ab plane and 2.06 along c, with a root mean square of 2.13.", "The resistivity times λ is 26.3 × 10⁻¹⁶ Ω m² in the ab plane and 36.3 along c, with a harmonic mean of 29.0."]}, "run_times": {"this_property": ["r²SCAN single point with band energies, 18 runs (12 atoms, 486 k-points, spin-polarised): from 13 s (bands at 126 k-points) to 47 s (bands at 818 k-points) on 16 vCPUs (AMD EPYC), summing to 9.2 min.", "BoltzTraP2, band interpolation and Boltzmann transport, 5 runs (12 atoms): from 2 s (12 bands, 288 irreducible k-points) to 26 s (10 bands, 1,836 irreducible k-points) on 4 vCPUs (AMD EPYC), summing to 42 s.", "BoltzTraP2, band interpolation and Boltzmann transport (12 atoms, 12 bands, 4,908 irreducible k-points): 2.2 min on 32 vCPUs (AMD EPYC).", "Together these used 3.7 vCPU-hours."]}}